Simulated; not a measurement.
{"formula": "SrRuB", "space_group": "P4/nmm", "property": "electric field gradients and quadrupole couplings", "method": {"name": "r²SCAN+rVV10", "program": "dft", "known_error": "In our tests on 74 crystals, 83 quadrupole couplings of various elements lay typically 10% from the measured ones, and within 25% four times in five, though small ones can be far off."}, "notes": ["The gradients are for atoms at rest. Vzz is the tensor's principal value of largest size. A coupling is the size of eQVzz/h, for the isotope's tabulated quadrupole moment Q (Stone, IAEA, INDC(NDS)-0833, 2021)."], "caution": "Some of these results are doubtful; see the notes after them.", "values": {"sites": {"Sr": {"Vzz_1e21_V_per_m2": -9.12, "asymmetry": 0.0, "isotope": "87Sr", "quadrupole_coupling_size_MHz": 67.3, "highest_NQR_line_MHz": 11.2}, "Ru": {"Vzz_1e21_V_per_m2": 16.8, "asymmetry": 0.0, "isotope": "101Ru", "quadrupole_coupling_size_MHz": 187, "highest_NQR_line_MHz": 56.2}, "B": {"Vzz_1e21_V_per_m2": 1.76, "asymmetry": 0.0, "Vzz_axis": "along c", "isotope": "11B", "quadrupole_coupling_size_MHz": 1.73, "highest_NQR_line_MHz": 0.866}}}, "structure": {"origin_choice": 2, "cell": {"a": 4.028, "c": 8.702}, "sites": [["Sr", "2c", 0.25, 0.25, 0.2819], ["Ru", "2a", 0.75, 0.25, 0], ["B", "2c", 0.25, 0.25, 0.9313]], "relaxed_in": "r²SCAN+rVV10", "starting_structure": "a calculated one, made by putting other elements into a structure from the Materials Project or the Crystallography Open Database and relaxing it with the learned potential PET-OMat"}, "ground_state": {"method": "r²SCAN+rVV10", "program": "dft", "energy_above_hull_meV_per_atom": 4, "magnetic_order": "none"}, "notes_on_the_results": {"notes": ["By Löwdin's projections, B's p orbital along the axis of Vzz holds 0.70 electrons, and the two across it 0.87 each on average. These counts move charge from anions to cations, so they compare only between sites with like neighbours, and to about 0.03 electron. In our tests an imbalance of under 0.2 electron followed the gradient poorly.", "At Sr and Ru, a coarser mesh of k-points may change the gradient by up to a quarter, or by 0.04 × 10²¹ V/m² where it is small."]}, "run_times": {"this_property": ["r²SCAN+rVV10 single point with electric field gradients (6 atoms, 2,800 k-points): 10 s on 16 vCPUs (AMD EPYC).", "r²SCAN+rVV10 single point with electric field gradients (6 atoms, 1,210 k-points): 13 s on 4 vCPUs (AMD EPYC).", "r²SCAN+rVV10 single point (6 atoms, 576 k-points): 12 s on 4 vCPUs (AMD EPYC).", "Together these used 4.3 vCPU-minutes."]}}